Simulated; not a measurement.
{"formula": "Cs2CeCl6", "space_group": "P-3m1", "property": "phonon spectrum", "method": {"name": "harmonic phonons by finite displacements in r²SCAN+rVV10", "program": "The DFT code for the forces and phonopy 4.13 for the interpolation, with our own scripts for the force constants and sums", "known_error": "In our tests of r²SCAN on insulators without moments, the highest optical frequency at Γ, without any longitudinal shift, was typically 1.3% from the measured one (91 crystals) and the entropy at 298 K 1.2% (62), with nine in ten within about 6 and 4%, but one soft polar mode was 30% too low."}, "notes": ["The force constants are from frozen waves at 4 distinct wavevectors, on a superlattice that is at least 11 Å across.", "The LO–TO splitting is from Born charges and ε∞ found by perturbation theory with r²SCAN.", "The optical frequencies at Γ are without the shift of the longitudinal modes.", "The sums over the modes are given whether or not the crystal survives to each temperature, and leave out anharmonicity and thermal expansion.", "An instability between the calculated wavevectors could be missed, as could a weak one to a uniform strain.", "The Debye temperature is that of a Debye spectrum with the same mean frequency, and can lie far from the usual one, which rests on the sound waves.", "The dispersion's lines are in the reciprocal axes of the conventional cell, and run from Γ up to the wave that doubles the primitive cell. A point with * is interpolated, which is least sure for the lowest branches, and can make a real mode imaginary. At ζ = 0 the longitudinal modes have their shift for that direction.", "The remaining notes are on the crystal's structure and ground state.", "The gap of a halide in r²SCAN+rVV10 is typically 25 to 35% too narrow, by our tests."], "structure": {"cell": {"a": 7.43, "c": 5.969}, "sites": [["Cs", "2d", "1/3", "2/3", 0.2633], ["Ce", "1a", 0, 0, 0], ["Cl", "6i", 0.1696, 0.8304, 0.757]], "relaxed_in": "r²SCAN+rVV10", "starting_structure": "a calculated one from the Materials Project"}, "values": {"has_imaginary_modes": false, "highest_frequency_cm-1": 304, "optical_frequencies_at_gamma_cm-1": [44, 51, 51, 52, 63, 63, 64, 65, 65, 96, 100, 100, 102, 117, 117, 120, 120, 131, 229, 229, 269, 269, 274, 291], "highest_longitudinal_frequency_at_gamma_cm-1": 304, "frequencies_at_zone_boundary_cm-1": {"A": [32, 32, 48, 48, 51, 58, 58, 61, 61, 62, 62, 63, 81, 81, 88, 116, 121, 121, 122, 128, 128, 234, 234, 264, 264, 291, 300], "M": [32, 35, 43, 43, 49, 53, 59, 62, 65, 67, 75, 83, 87, 87, 103, 107, 110, 117, 122, 124, 128, 228, 250, 255, 270, 288, 304], "L": [41, 42, 46, 48, 48, 58, 60, 60, 66, 69, 71, 77, 80, 83, 100, 104, 111, 117, 119, 130, 130, 234, 255, 263, 269, 284, 286]}, "dispersion_cm-1": {"(ζ, 0, 0)": {"ζ = 0": [0, 0, 0, 44, 51, 51, 52, 63, 63, 64, 65, 80, 96, 100, 100, 102, 117, 120, 120, 124, 131, 229, 229, 269, 274, 291, 304], "ζ = 1/4*": [19, 21, 37, 48, 50, 51, 53, 57, 66, 67, 71, 77, 95, 97, 100, 101, 116, 118, 122, 124, 129, 228, 236, 268, 270, 290, 304], "ζ = 1/2": [32, 35, 43, 43, 49, 53, 59, 62, 65, 67, 75, 83, 87, 87, 103, 107, 110, 117, 122, 124, 128, 228, 250, 255, 270, 288, 304]}, "(ζ, ζ, 0)": {"ζ = 0": [0, 0, 0, 44, 51, 51, 52, 63, 63, 64, 65, 80, 96, 100, 100, 102, 117, 120, 120, 124, 131, 229, 229, 269, 274, 291, 304], "ζ = 1/3*": [38, 44, 44, 44, 46, 46, 63, 65, 67, 67, 75, 75, 91, 96, 96, 107, 113, 113, 124, 124, 126, 236, 236, 254, 286, 291, 291], "ζ = 1/2": [32, 35, 43, 43, 49, 53, 59, 62, 65, 67, 75, 83, 87, 87, 103, 107, 110, 117, 122, 124, 128, 228, 250, 255, 270, 288, 304]}, "(0, 0, ζ)": {"ζ = 0": [0, 0, 0, 44, 51, 51, 52, 63, 63, 65, 65, 71, 96, 100, 100, 114, 117, 117, 120, 120, 131, 229, 229, 269, 269, 291, 303], "ζ = 1/4*": [21, 21, 37, 50, 50, 51, 52, 59, 59, 65, 65, 70, 90, 90, 93, 115, 118, 118, 125, 125, 127, 231, 231, 267, 267, 291, 302], "ζ = 1/2": [32, 32, 48, 48, 51, 58, 58, 61, 61, 62, 62, 63, 81, 81, 88, 116, 121, 121, 122, 128, 128, 234, 234, 264, 264, 291, 300]}}, "density_of_states": {"bin_width_cm-1": 20, "percent_of_modes": [1, 6, 21, 18, 10, 12, 11, 0, 0, 0, 0, 5, 3, 7, 7, 1]}, "mean_frequency_cm-1": 120, "mean_frequency_by_element_cm-1": {"Cs": 52, "Ce": 136, "Cl": 140}, "debye_temperature_of_the_mean_frequency_K": 230, "widest_gap_cm-1": 97, "branch_groups": [{"branches": 21, "range_cm-1": [0, 131], "kinetic_energy_percent": {"Cl": 62, "Cs": 29}}, {"branches": 6, "range_cm-1": [228, 304], "kinetic_energy_percent": {"Cl": 84, "Ce": 16}}], "zero_point_energy_meV_per_atom": 22.3, "vibrational_free_energy_meV_per_atom": {"50 K": 21, "100 K": 13, "200 K": -17, "298 K": -58, "600 K": -227, "1000 K": -511}, "vibrational_entropy_J_per_K_mol_atoms": {"50 K": 9.3, "100 K": 20.5, "200 K": 35.3, "298 K": 44.7, "600 K": 61.7, "1000 K": 74.4}, "isochoric_heat_capacity_J_per_K_mol_atoms": {"50 K": 13.0, "100 K": 19.1, "200 K": 22.9, "298 K": 24.0, "600 K": 24.7, "1000 K": 24.9}, "isochoric_specific_heat_at_298_K_J_per_g_K": 0.349, "mean_on_site_force_constant_N_per_m": {"Cs": 23, "Ce": 235, "Cl": 55}, "rms_displacement_along_one_axis_at_298_K_Å": {"Cs": 0.164, "Ce": 0.126, "Cl": 0.173}, "rms_displacement_along_one_axis_at_0_K_Å": {"Cs": 0.052, "Ce": 0.04, "Cl": 0.069}, "rms_displacement_by_axis_at_298_K_Å": {"Cs": {"c": 0.163, "perpendicular to c": 0.164}, "Ce": {"c": 0.137, "perpendicular to c": 0.12}, "Cl": {"c": 0.172, "perpendicular to c": 0.173}}}, "ground_state": {"method": "r²SCAN+rVV10", "program": "dft", "energy_above_hull_meV_per_atom": 0, "magnetic_order": "none"}, "notes_on_the_results": {"notes": ["The zone's boundary is listed only where a wave doubles the cell. The softest mode there has 46% of its kinetic energy on Cs, 34% on Cl and 20% on Ce, and moves the atoms mostly perpendicular to c."]}, "run_times": {"this_property": ["r²SCAN+rVV10 single point (9 atoms, 144 k-points): 17 s on 4 vCPUs (AMD EPYC).", "r²SCAN+rVV10 single point, 31 runs: from 9 s (9 atoms, 144 k-points) to 26 s (18 atoms, 72 k-points) on 16 vCPUs (AMD EPYC), summing to 9.8 min.", "r²SCAN DFPT permittivity and Born charges with their ground state (9 atoms, 80 k-points, 96-point k-mesh for the field's response in a reduced basis, 10×10×10 k-mesh for the sum of the electric susceptibility): 2.0 min on 16 vCPUs (AMD EPYC).", "phonopy, phonon spectrum and thermal properties from given force constants (9 atoms): 3 s on 4 vCPUs (AMD EPYC).", "phonopy, phonon density of states from given force constants (9 atoms): 2 s on 4 vCPUs (AMD EPYC).", "phonopy, phonon dispersion from given force constants (9 atoms): 2 s on 4 vCPUs (AMD EPYC).", "Together these used 3.2 vCPU-hours."]}}